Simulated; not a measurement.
{"formula": "BaSrCaMoO6", "space_group": "F-43m", "property": "infrared spectrum", "method": {"name": "r²SCAN, from the harmonic vibrations at Γ and the Born charges", "program": "dft", "known_error": "In our tests of r²SCAN on 200 measured infrared and Raman lines of 41 crystals, half of the frequencies were within 1.6% and nine in ten within 7%, soft ones worst, but no intensity was compared with a measurement."}, "notes": ["By symmetry, the optical modes are A1 + E, seen in Raman spectra alone; 6T2, seen in both Raman and infrared spectra; and 2T1, seen in neither.", "Only a few kinds of bond are examined in naming a mode's motion, so it may also stretch others.", "The lines are at their harmonic, transverse frequencies, and a negative one is imaginary. Stability away from Γ wasn't calculated. Intensities are areas, averaged over directions and for a mole of the formula as it's written. A relative one has the largest as 100, and is null where symmetry forbids the line. Only the main shares of the kinetic energy are given.", "The remaining notes are on the crystal's structure and ground state.", "The gap in r²SCAN is typically 20 to 30% too narrow, by our tests."], "caution": "Some of these results are doubtful; see the notes after them.", "structure": {"cell": {"a": 8.322}, "sites": [["Ba", "4a", 0, 0, 0], ["Sr", "4b", 0.5, 0.5, 0.5], ["Ca", "4c", 0.25, 0.25, 0.25], ["Mo", "4d", 0.75, 0.75, 0.75], ["O", "24g", 0.5201, 0.25, 0.25]], "relaxed_in": "r²SCAN", "starting_structure": "a calculated one from the Materials Project"}, "values": {"infrared_active_lines": 6, "strongest_line_cm-1": null, "as_calculated_for_the_unstable_structure": {"strongest_line_cm-1": 601, "its_intensity_km_per_mol": 5527, "total_intensity_km_per_mol": 11818, "highest_polar_longitudinal_frequency_cm-1": 760, "lines": [{"frequency_cm-1": -153, "symmetry": "T1", "relative_intensity": null, "raman_active": false, "kinetic_energy": "O 100%", "motion": "turns MoO₆ groups"}, {"frequency_cm-1": -19, "symmetry": "T2", "relative_intensity": 29, "raman_active": true, "kinetic_energy": "Sr 66%, O 28%"}, {"frequency_cm-1": 104, "symmetry": "T2", "relative_intensity": 9, "raman_active": true, "kinetic_energy": "Ba 69%"}, {"frequency_cm-1": 149, "symmetry": "T1", "relative_intensity": null, "raman_active": false, "kinetic_energy": "O 100%", "motion": "bends MoO₆ groups"}, {"frequency_cm-1": 247, "symmetry": "T2", "relative_intensity": 70, "raman_active": true, "kinetic_energy": "O 39%, Ca 38%, Mo 18%"}, {"frequency_cm-1": 343, "symmetry": "T2", "relative_intensity": 4, "raman_active": true, "kinetic_energy": "Ca 50%, Mo 44%"}, {"frequency_cm-1": 402, "symmetry": "T2", "relative_intensity": 0, "raman_active": true, "kinetic_energy": "O 99%", "motion": "bends MoO₆ groups"}, {"frequency_cm-1": 577, "symmetry": "E", "relative_intensity": null, "raman_active": true, "kinetic_energy": "O 100%", "motion": "stretches Mo–O antisymmetrically"}, {"frequency_cm-1": 601, "symmetry": "T2", "relative_intensity": 100, "raman_active": true, "kinetic_energy": "O 94%", "motion": "stretches Mo–O antisymmetrically"}, {"frequency_cm-1": 833, "symmetry": "A1", "relative_intensity": null, "raman_active": true, "kinetic_energy": "O 100%", "motion": "stretches Mo–O symmetrically"}]}}, "ground_state": {"method": "r²SCAN", "program": "dft", "energy_above_hull_meV_per_atom": 37, "magnetic_order": "none"}, "notes_on_the_results": {"notes": ["No line or strength counts as a value, since the structure is unstable.", "The Born charges, as means over directions and each element's atoms, are 2.74 for Ba, 2.59 for Sr, 3.25 for Ca, 7.20 for Mo and −2.63 for O. A line's dipole needn't follow from the mean Born charges, since their principal values run from −4.28 to −1.73 for O.", "An imaginary frequency means that in r²SCAN the crystal would distort along that vibration. Moving the atoms along the vibration at 153i cm⁻¹ would lower the space group to I-4, R3 or Cm, or further, depending on how its components are combined."]}, "run_times": {"this_property": ["r²SCAN DFPT Γ-point phonons, permittivity and Born charges with their ground state (10 atoms, 5×5×5 k-mesh, further k-points of its own for the field's response): 41 s on 4 vCPUs (Intel Xeon 6975P-C)."]}}